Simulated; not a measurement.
{"property": "adsorption energy", "adsorbate": "SiMe3F", "adsorbate_name": "fluorotrimethylsilane", "adsorbate_formula": "C3H9FSi", "surface": "bare α-Al₂O₃(0001)", "series": ["Adsorption of trimethylsilyl compounds, Me3SiX, on bare α-Al₂O₃(0001), changing the group X", "Adsorption of SiMe3F on bare oxides, changing the oxide", "Adsorption of SiMe3F on α-Al₂O₃(0001), changing how the surface is ended"], "definition": "The energy of the slab with one adsorbate, less those of the relaxed clean slab and the free adsorbate, so that a negative one means binding. It has no zero-point, thermal or spin–orbit term.", "method": "Plane-wave PAW DFT, with a dipole correction and Gaussian smearing of 0.01 eV, extrapolated to none. r²SCAN+rVV10 relaxed the slabs at a cutoff of 570 eV with the Γ point. rev-vdW-DF2, RPBE-D3, HSE06-D3 and ωB97M-V are self-consistent single points on those structures, at 510 eV (570 for ωB97M-V). D3 is the dftd3 library's, with zero damping for RPBE and Becke–Johnson damping for HSE06. The free adsorbate is in a box, at Γ, relaxed from a conformer that the learned potential OrbMol chose. The DFT code's cutoffs are the middle of a smooth edge, and its single points have its search for lower electronic states. The slab's runs have no spin, and that with the adsorbate was tested for a magnetic state.", "slab": "The slab was cut from the bulk crystal, with 4 Al–O₃–Al layers, of which the lowest is held. Its back is bare and relaxed. Its cell has 56 Al and 84 O, and one adsorbate on one side, which is 0.73 per nm².", "search": "The learned potential PET-MAD with D3 and another learned potential proposed poses from 240 starts and 48 further moves. DFT took a few steps in 12 trials, and went on to relax 5. The search was for the whole molecule, and didn't look for its reactions, whose products may lie much lower. Starts were put in contact, so a barrier may lie between the gas and a structure here.", "known_errors": "Against 25 measured energies of small molecules on bare MgO, TiO₂ and ZnO, r²SCAN+rVV10 passed our check. It missed them by 0.12 eV on average (20% of their mean), always binding too strongly, and changes between like cases by 0.08 eV (23%). The other methods' errors in the energies were 9% in rev-vdW-DF2, 17% in RPBE-D3, 24% in HSE06-D3 and 19% in ωB97M-V. None of those adsorbates had F or Si, so this case counts as unchecked. In 76 adsorptions of molecules on silicon and, less often, its oxide and nitride, mostly weak ones, the mean differences from our values corrected to CCSD(T) were 8% (0.05 eV) for r²SCAN+rVV10, 10% for rev-vdW-DF2, 12% for ωB97M-V, 15% for RPBE-D3 and 17% for HSE06-D3. In 70 random cases, two searches that were at least as thorough as this one differed by over 0.05 eV in five (by up to 1.2 eV, or about 50%), and in a sixth only one of them found a minimum with the molecule whole. So a lower structure is missed in a few per cent or more. In 25 cases, 1.3 to 2 times the area moved the energy by 0.02 eV on average (1%), and 0.19 at most. In 27 cases on nine crystalline faces, a slab half as thick again moved it by 0.01 eV on average (1%) and 0.08 at most, but on rutile TiO₂(110) the thickness moved it by up to 0.3 eV (12%).", "adsorption_energy_eV": {"r²SCAN+rVV10": -1.39, "rev-vdW-DF2": -1.23, "RPBE-D3": -1.23, "HSE06-D3": -1.51, "ωB97M-V": -1.42}, "agreement": "The 5 functionals agree on the sign. They span 0.28 eV, or 20% of r²SCAN+rVV10's value.", "lower_product_from_another_start": {"about": "So in r²SCAN+rVV10 the whole adsorbate is at best metastable. The barrier to this wasn't calculated and may be high, and other products may lie lower.", "binding": "It is split into C2H6FSi (bonded to the surface's Al and O) and CH3 (bonded to the surface's Al). Within the adsorbate 1 Si–C bond opened. Within the slab 1 Al–O bond opened.", "energy_from_the_same_zero_eV": {"r²SCAN+rVV10": -1.64, "rev-vdW-DF2": -1.43, "RPBE-D3": -1.43, "HSE06-D3": -1.7, "ωB97M-V": -1.71}}, "log10_of_the_desorption_rate_per_s": {"about": "Only an estimate, which takes the binding energy for the barrier. Its prefactor of 1e16 per second is assumed, and could be off by two or three powers of ten. Each 0.1 eV of error in the energy is about another, and r²SCAN+rVV10 mostly binds too strongly, so the true rate is probably higher, and may lie outside the range. A reaction may come first.", "150 °C": {"r²SCAN+rVV10": -1, "range_over_the_functionals": [-2, 1]}, "300 °C": {"r²SCAN+rVV10": 4, "range_over_the_functionals": [3, 5]}}, "in_r²SCAN+rVV10": {"geometry": {"about": "A bond here is a distance within 0.4 Å of the sum of two covalent radii, or 0.3 Å with H.", "binding": "Its F is bonded to 1 Al of the surface.", "bonds_to_the_surface": {"adsorbate F (which had bonds to 1 Si) to surface Al (which had bonds to 3 O)": {"ang": [1.85], "bond_index_ICOBI": [0.34]}}, "height_of_its_lowest_F_over_the_outermost_Al_and_O_ang": 2.24, "its_most_changed_bonds_free_and_adsorbed_ang": {"Si–F": [[1.61, 1.703]], "Si–C": [[1.857, 1.84], [1.857, 1.842], [1.857, 1.85]]}, "largest_move_in_the_slab_but_for_H_ang": {"Al": 0.29}, "shortest_distance_to_its_periodic_images_ang": 7.91}, "parts_of_the_energy_eV": {"straining_the_slab": 0.26, "straining_the_adsorbate": 0.15, "joining_the_two_in_those_shapes": -1.8}, "rVV10's_term_within_the_whole_eV": -0.32, "bader_charges_e": {"net_on_the_adsorbate's_atoms": -0.01, "at_its_closest_bonds_before_and_after": {"adsorbate F (which had bonds to 1 Si)": [-0.88, -0.91], "surface Al (which had bonds to 3 O)": [2.55, 2.59]}}, "dipole_of_the_free_adsorbate_debye": 1.78, "shift_of_the_vacuum_level_on_adsorption_eV": -0.73, "other_relaxed_structures": [{"binding": "Its C is near enough to the surface's Al for a long or partial bond.", "closest_bonds": ["adsorbate C (which had bonds to 3 H and 1 Si) to surface Al (which had bonds to 3 O), 2.41 Å"], "energy_from_the_same_zero_eV": -0.72}], "structure": {"about": "In Å, from the slab's nearest atom, with z along the outward normal.", "cell_ang": [[12.576, 0.0, 0.0], [-6.288, 10.891, 0.0], [0.0, 0.0, 28.0]], "adsorbate": ["Si -1.02 -0.91 2.99", "C -0.68 -2.69 2.68", "H -1.09 -3.03 1.73", "H -1.12 -3.30 3.49", "H 0.40 -2.88 2.67", "C -0.31 -0.29 4.58", "H 0.75 -0.54 4.66", "H -0.41 0.80 4.65", "H -0.83 -0.73 5.43", "C -2.75 -0.37 2.68", "H -2.85 0.71 2.81", "H -3.44 -0.85 3.38", "H -3.06 -0.62 1.66", "F -0.08 -0.07 1.85"], "nearest_atoms_of_the_slab": ["Al 0.00 0.00 0.00", "O -3.87 -1.45 -0.42", "O -2.01 -3.69 -0.43", "O -2.92 0.96 -0.42", "O 0.61 -3.01 -0.42", "O -1.28 -1.05 -0.44", "O 1.54 -0.58 -0.45", "O -0.27 1.63 -0.45", "Al -0.89 -2.57 -1.30", "Al -2.68 -0.51 -1.58", "Al -4.50 1.56 -0.35", "Al -3.60 -3.12 -0.41", "Al 0.90 -4.67 -0.35", "O -0.41 -5.74 -0.42", "O -5.80 0.48 -0.42", "Al -5.39 -1.04 -1.29", "O 2.29 2.04 -0.42"]}}, "orbital_levels_from_the_vacuum_eV": {"about": "A thin slab's edges differ from a thick crystal's, and may be those of either face. An empty level within 1.2 eV of the vacuum is left out.", "r²SCAN+rVV10": {"clean_slab_over_the_whole_zone": {"highest_filled": -6.63, "lowest_empty": -1.29}, "free_adsorbate": {"highest_filled": -7.49}, "with_the_adsorbate_on_the_mesh": {"highest_filled": -5.87, "shares_of_those_on_the_adsorbate": [0.0]}}, "HSE06": {"clean_slab_over_the_whole_zone": {"highest_filled": -7.37}, "free_adsorbate": {"highest_filled": -8.19}, "with_the_adsorbate_on_the_mesh": {"highest_filled": -6.62, "shares_of_those_on_the_adsorbate": [0.0]}}}, "runs_below": "They are those on the slab with its adsorbate, and any that ran out of memory. The references' had like inputs, and are left out with their warnings. The first steps were stopped after six on purpose, which the DFT code can call a failure.", "run_times": ["relaxations with a learned potential, and not DFT (154 atoms): 33 s on one shared H100.", "search for poses with the learned potential PET-MAD-S 1.6.0 and D3 (154 atoms): 1,089 s on 16 vCPUs (AMD EPYC).", "r²SCAN+rVV10 first steps from several poses in the DFT code, 4 runs (154 atoms): 313 to 588 s each on 8 vCPUs (AMD EPYC, Intel Xeon).", "r²SCAN+rVV10 relaxation, 5 runs (154 atoms): 24 to 256 s each on 8 vCPUs (AMD EPYC, Intel Xeon).", "r²SCAN+rVV10 single point, 4 runs (154 atoms): 80 to 164 s each on 8 vCPUs (AMD EPYC).", "rev-vdW-DF2 and RPBE single points, 2 runs (154 atoms): 51 to 56 s each on 8 vCPUs (AMD EPYC).", "HSE06 single point, 2 runs (154 atoms): 13 to 14 s each on one H200.", "ωB97M-V single point, 2 runs (154 atoms): 17 to 19 s each on one H200."]}